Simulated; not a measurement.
{"formula": "Mn3Nb(PO4)4", "space_group": "P1", "property": "surface energy and band edges", "of": {"face": "(1 0 -1)", "terminations": ["2 O, with O at 0.25 Å beneath it as cut", "2 O, with MnO at 0.48 Å beneath it as cut"]}, "method": {"name": "r²SCAN+U (U = 1.7 eV on Mn) on a slab", "program": "dft"}, "notes": ["The cut breaks 7.4 Mn–O (1.87 to 2.47 Å) and 1.5 Nb–O (1.96 Å) bonds per nm², for the two new faces together.", "The slab's two sides differ, so its energy and stress are their means, and any pair of numbers is in the order of the terminations.", "With a U, the d or f electrons at a face may have several states, and no other was sought.", "The slab is bare and stoichiometric. A learned potential (PET-OMat) chose its cut.", "The remaining notes are on the crystal's structure and ground state.", "In our tests on oxides, the gap in r²SCAN with a U missed measured ones by 0.5 eV on average, and was about as often too wide as too narrow.", "r²SCAN+U can choose the wrong magnetic order, or give one to a crystal that really has none."], "caution": "Some of these results are doubtful; see the notes after them.", "values": {"mean_surface_energy_J_per_m2": null, "ionisation_energy_eV": null, "electron_affinity_eV": null}, "structure": {"cell": {"a": 4.954, "b": 6.01, "c": 9.939, "alpha": 89.54, "beta": 88.68, "gamma": 89.56}, "sites": [["Mn", "1a", 0, 0, 0], ["Mn", "1a", 0.1394, 0.4854, 0.4407], ["Mn", "1a", 0.503, 0.4877, 0.947], ["Nb", "1a", 0.6326, 0.9805, 0.5071], ["P", "1a", 0.2264, 0.9862, 0.3189], ["P", "1a", 0.4768, 0.9753, 0.8244], ["P", "1a", 0.646, 0.4791, 0.6388], ["P", "1a", 0.9529, 0.4956, 0.1236], ["O", "1a", 0.2454, 0.9928, 0.1717], ["O", "1a", 0.2611, 0.4816, 0.0937], ["O", "1a", 0.3306, 0.176, 0.8851], ["O", "1a", 0.3362, 0.7682, 0.8848], ["O", "1a", 0.3493, 0.4816, 0.6138], ["O", "1a", 0.3779, 0.177, 0.3942], ["O", "1a", 0.3822, 0.79, 0.3907], ["O", "1a", 0.4153, 0.9756, 0.6646], ["O", "1a", 0.7264, 0.4797, 0.7839], ["O", "1a", 0.7779, 0.9769, 0.827], ["O", "1a", 0.7854, 0.2731, 0.5641], ["O", "1a", 0.7871, 0.6825, 0.5614], ["O", "1a", 0.8, 0.3051, 0.0514], ["O", "1a", 0.8178, 0.7048, 0.0668], ["O", "1a", 0.9228, 0.475, 0.2764], ["O", "1a", 0.9339, 0.9815, 0.3764]], "relaxed_in": "r²SCAN+U (U = 1.7 eV on Mn)", "starting_structure": "a calculated one from the Materials Project", "slab": {"atoms": 240, "thickness_A": 22.0, "surface_cell": {"a": 12.02, "b": 12.66, "gamma": 62.3}}}, "ground_state": {"method": "r²SCAN+U", "program": "dft", "energy_above_hull_meV_per_atom": 69, "magnetic_order": "antiferromagnetic"}, "notes_on_the_results": {"notes": ["As cut, the slab has an electric field inside, from a polar cut or from charge that passes between its sides, and it wasn't relaxed. Another termination of this face needn't have one. Such a field tilts a slab's levels, and makes its energy depend on its thickness. So its figures are unreliable, and none is given as a value.", "The remaining notes are on the crystal's structure and ground state.", "The crystal's relaxation began in space group Pm with 24 atoms in the primitive cell, and didn't keep that symmetry."], "on_the_method": {"known_error": "None applies, since it gives no value."}}, "run_times": {"this_property": ["The learned potential PET-OMat, first guess at the structure, which DFT may not use (48 atoms): 20 s on 4 vCPUs (AMD EPYC).", "The learned potential PET-OMat, screening and relaxations of candidate slabs, 10 runs: from 8 s (at most 96 atoms) to 11 min (at most 200 atoms, 7 faces) on 16 vCPUs, summing to 49 min.", "r²SCAN+U single point, 27 runs (spin-polarised): from 53 s (48 atoms, 72 k-points) to 46 min (240 atoms, 9 k-points, cell with vacuum) on 16 vCPUs, summing to 6.0 h.", "r²SCAN+U single point, 6 runs (spin-polarised, cell with vacuum): from 17 min (144 atoms, 30 k-points) to 75 min (240 atoms, 30 k-points) on 32 vCPUs (Intel Xeon), summing to 3.8 h.", "r²SCAN+U relaxation in a fixed cell, 7 runs (spin-polarised): from 6.6 min (48 atoms, 72 k-points, 8 steps) to 36 min (240 atoms, 4 k-points, cell with vacuum, 11 steps) on 16 vCPUs (Intel Xeon), summing to 2.1 h.", "r²SCAN+U single point with band energies, 4 runs (spin-polarised): from 36 s (48 atoms, 40 k-points, bands at 1 k-point) to 35 min (240 atoms, 9 k-points, bands at 14 k-points, cell with vacuum) on 16 vCPUs, summing to 68 min.", "HSE06 single point with band energies (48 atoms, 18 k-points, bands at 1 k-point, spin-polarised): 1.9 min on 32 vCPUs (Intel Xeon).", "HSE06 single point, 2 runs (spin-polarised, cell with vacuum): 2.7 h (96 atoms, 6 k-points) and 4.4 h (144 atoms, 4 k-points) on 32 vCPUs (Intel Xeon).", "Together these used 510 vCPU-hours.", "These runs were for 8 cuts of its faces together."]}}